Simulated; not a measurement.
{"material": "amorphous Nb₀.₉Hf₀.₁O₂.₄₅ on monolayer MoS₂", "family": "amorphous insulators on monolayer channels", "design": {"channel": "MoS2", "host": "Nb", "guest": "Hf", "share": 0.1, "nitrogen": 0}, "what": "one periodic stack of amorphous Nb₀.₉Hf₀.₁O₂.₄₅ and monolayer MoS₂, with two interfaces", "formula": "Hf3Mo12Nb28H8O80S24", "method": "A stack is periodic, with one perfect trigonal prismatic sheet of 12 formula units between the two faces of a film of the insulator. The film was melted and quenched alone by the learned potential PET-MAD, with every mass set to 25 u, and four hydrogens on each face, which extra anions balance (two H₂O in an oxide). Restraints kept it within 21 Å, the anions apart, and each hydrogen on an anion near its face. That potential, with D3's dispersion, laid the sheet on the film and set the stack's height. Then r²SCAN+rVV10 relaxed its atoms for up to about eight steps at Γ, and r²SCAN at one other k-point lined up the sheet and the film's middle by the potentials at their atoms. The insulator's edges are medians over 6 cells of the glass alone, which PET-MAD quenched and r²SCAN relaxed. They are from PBE0 with 1/ε∞ of exact exchange, in one snapshot of PET-MAD's zero-point and 300 K vibrations. The sheet is cut from the 2H crystal, as r²SCAN+rVV10 relaxes that. Its edges are the free sheet's in HSE06, each moved as spin–orbit coupling moves r²SCAN's. The code is our DFT code, but for the crystal, the spin–orbit shifts and the glass's ε∞, which are VASP's.", "check_against_measurements": {"summary": "This method failed its check, against 20 barriers for holes by photoemission on MoS₂ and WS₂ of one or more layers. A change of insulator was 1.31 eV off (root mean square), where 0.5 was allowed and predicting no change gives 1.28. The values were 1.0 eV off, and the worst, one each of TiO₂ and ZnO, 2.5 eV. Three changes of channel on silica were 0.95 eV off, against 0.57. Six conduction edges by internal photoemission were from 0.4 eV too low to 1.4 eV too high. These figures are from before hydrogen was tethered to the anions in the melt. The channel's gap, which the barrier for electrons subtracts, is unchecked, as are the density, the permittivity and the bonds.", "properties": {}}, "caveats": ["The barriers rest on the dipoles of the film's faces, which the potential and the assumed amount of hydrogen set, and the standard errors leave that out. The potential feels no long-range field, and nothing keeps a film unpolarised. So a stack's barriers are for the film's middle, between faces whose own can differ by 2 eV. An insulator that is grown on a sheet may meet it quite differently, and its screening of the sheet's gap isn't included.", "A stack has a gap if r²SCAN gives it over 0.3 eV at its one k-point. The others are averaged in, and the mean is unsound if they are the majority.", "By our own rule, a cell is partly crystallised if its cations' strongest Bragg peak is over half a perfect crystal's. Glassy ones have 0.15 to 0.4 of it, and some lie between.", "The hybrid's gaps of these glasses can miss those of real films by about 2 eV either way. Silica's is 9.9 eV against a measured 8.9 (Afanas'ev and Stesmans, 2000).", "The quick quench leaves defects in some films, such as molecules of water, or silicon with under four anions."], "this_stack": {"electron_barrier_ev": 0.918, "hole_barrier_ev": 2.346, "r2scan_gap_at_one_k_point_ev": 1.864}, "mean_of_all_stacks": {"electron_barrier_ev": 0.423, "hole_barrier_ev": 2.842, "percent_with_a_gap": 100.0}, "partly_crystallised": false, "strongest_bragg_peak_of_the_cations": 0.23, "closest_pair_across_without_hydrogen": {"atoms": "S–O", "angstrom": 3.0}, "hydrogens_on_no_anion": 0, "oxygens_with_two_or_more_hydrogens": 1, "quench_ps": 14.1, "structure_from_learned_potential": {"lattice_angstrom": [[11.0, 0.0, 0.0], [-5.5, 9.526, 0.0], [0.0, 0.0, 26.783]], "sites_fractional": [["Mo", 0.1484, 0.6655, 0.0606], ["S", 0.8144, 0.3327, 0.0029], ["S", 0.8145, 0.3324, 0.1189], ["Mo", 0.3139, 0.999, 0.0607], ["S", 0.98, 0.6668, 0.0042], ["S", 0.9814, 0.6666, 0.1186], ["Mo", 0.1478, 0.1664, 0.0606], ["S", 0.8142, 0.833, 0.0028], ["S", 0.8139, 0.8342, 0.1187], ["Mo", 0.3143, 0.4986, 0.0606], ["S", 0.9816, 0.1664, 0.0026], ["S", 0.9811, 0.1659, 0.1186], ["Mo", 0.4805, 0.8323, 0.0605], ["S", 0.1486, 0.4985, 0.0028], ["S", 0.1483, 0.4995, 0.1187], ["Mo", 0.4803, 0.3323, 0.0608], ["S", 0.1474, 0.9997, 0.0028], ["S", 0.148, 0.0005, 0.1189], ["Mo", 0.6473, 0.6663, 0.0609], ["S", 0.3143, 0.3325, 0.0026], ["S", 0.3137, 0.3326, 0.1188], ["Mo", 0.8143, 0.9997, 0.0604], ["S", 0.4809, 0.6655, 0.0025], ["S", 0.4796, 0.6657, 0.1185], ["Mo", 0.6479, 0.1655, 0.0607], ["S", 0.3138, 0.8324, 0.0024], ["S", 0.3132, 0.8324, 0.1183], ["Mo", 0.8132, 0.4983, 0.0612], ["S", 0.4811, 0.1658, 0.0027], ["S", 0.4814, 0.1661, 0.1188], ["Mo", 0.9807, 0.8345, 0.0611], ["S", 0.6477, 0.4993, 0.0029], ["S", 0.6468, 0.4995, 0.1188], ["Mo", 0.9814, 0.3324, 0.0608], ["S", 0.6477, 0.9994, 0.0025], ["S", 0.6478, 0.9991, 0.1185], ["Nb", 0.6809, 0.964, 0.5871], ["Nb", 0.5685, 0.5923, 0.5792], ["O", 0.6015, 0.7232, 0.228], ["Nb", 0.5238, 0.096, 0.81], ["O", 0.6862, 0.3984, 0.2599], ["Nb", 0.595, 0.4072, 0.4646], ["O", 0.6254, 0.2103, 0.7528], ["O", 0.8071, 0.6702, 0.22], ["O", 0.5256, 0.5213, 0.4494], ["Nb", 0.9732, 0.9291, 0.4222], ["Nb", 0.4853, 0.2428, 0.2625], ["O", 0.0617, 0.3701, 0.4552], ["O", 0.594, 0.7766, 0.6059], ["O", 0.8369, 0.0628, 0.7191], ["O", 0.3754, 0.4851, 0.5829], ["Nb", 0.0009, 0.0787, 0.5495], ["Nb", 0.7345, 0.9373, 0.7669], ["Nb", 0.1996, 0.9059, 0.5148], ["O", 0.115, 0.2702, 0.5541], ["O", 0.9038, 0.0686, 0.6149], ["O", 0.6941, 0.0382, 0.8101], ["O", 0.7195, 0.5963, 0.3295], ["Nb", 0.9415, 0.1997, 0.4261], ["Nb", 0.7111, 0.3321, 0.5708], ["O", 0.2003, 0.5672, 0.2994], ["Nb", 0.2415, 0.1296, 0.7517], ["Nb", 0.2348, 0.7783, 0.641], ["O", 0.3155, 0.9532, 0.3279], ["O", 0.018, 0.5509, 0.9057], ["O", 0.5779, 0.1456, 0.8774], ["Nb", 0.5829, 0.7258, 0.454], ["O", 0.4768, 0.0309, 0.4127], ["O", 0.5646, 0.8879, 0.4655], ["O", 0.3782, 0.1311, 0.805], ["O", 0.0697, 0.3879, 0.8228], ["O", 0.971, 0.7992, 0.3726], ["Nb", 0.1537, 0.348, 0.7683], ["O", 0.2144, 0.8266, 0.5749], ["O", 0.7621, 0.5036, 0.4273], ["O", 0.8708, 0.7832, 0.5892], ["Nb", 0.8279, 0.3808, 0.7419], ["O", 0.7614, 0.1481, 0.4453], ["Nb", 0.8603, 0.6061, 0.3688], ["O", 0.8072, 0.2395, 0.5845], ["Nb", 0.9258, 0.7644, 0.7612], ["Nb", 0.1856, 0.459, 0.5842], ["O", 0.3067, 0.5198, 0.7551], ["O", 0.0531, 0.7329, 0.6575], ["O", 0.6059, 0.4534, 0.5384], ["O", 0.7984, 0.9796, 0.5335], ["O", 0.8427, 0.8591, 0.7957], ["Hf", 0.5412, 0.1425, 0.6737], ["O", 0.1934, 0.0383, 0.4063], ["O", 0.4677, 0.8234, 0.3113], ["Nb", 0.44, 0.9558, 0.2738], ["Nb", 0.0406, 0.5479, 0.8378], ["O", 0.2021, 0.7581, 0.476], ["O", 0.8466, 0.4138, 0.8132], ["O", 0.8442, 0.511, 0.5954], ["O", 0.1052, 0.9361, 0.7534], ["O", 0.7609, 0.3033, 0.6758], ["Hf", 0.6289, 0.5707, 0.2592], ["Nb", 0.8574, 0.6677, 0.6356], ["O", 0.7769, 0.8138, 0.434], ["Nb", 0.1874, 0.5824, 0.4625], ["O", 0.6278, 0.6985, 0.5206], ["O", 0.2395, 0.6571, 0.8245], ["O", 0.5171, 0.7004, 0.3877], ["O", 0.2451, 0.7183, 0.7166], ["O", 0.4563, 0.867, 0.215], ["O", 0.6561, 0.2672, 0.5021], ["O", 0.0005, 0.0936, 0.4738], ["O", 0.9754, 0.3425, 0.7306], ["O", 0.4523, 0.5414, 0.3016], ["O", 0.4151, 0.2351, 0.3262], ["O", 0.4185, 0.9106, 0.7918], ["O", 0.4707, 0.382, 0.2295], ["O", 0.0147, 0.6904, 0.8088], ["O", 0.0312, 0.8627, 0.4774], ["O", 0.063, 0.3717, 0.636], ["O", 0.2299, 0.2551, 0.8038], ["O", 0.5624, 0.9998, 0.5481], ["O", 0.9169, 0.5194, 0.3187], ["Hf", 0.881, 0.2056, 0.6592], ["O", 0.8704, 0.5596, 0.7281], ["O", 0.1296, 0.0183, 0.5542], ["O", 0.3691, 0.0665, 0.2341], ["O", 0.385, 0.9491, 0.661], ["O", 0.5895, 0.1292, 0.2844], ["Nb", 0.3875, 0.6387, 0.3344], ["O", 0.1438, 0.2111, 0.7177], ["O", 0.0299, 0.5818, 0.4042], ["Nb", 0.5668, 0.0553, 0.4755], ["O", 0.6507, 0.5617, 0.6365], ["O", 0.3813, 0.17, 0.7065], ["O", 0.363, 0.6261, 0.4768], ["O", 0.6612, 0.0496, 0.65], ["Nb", 0.3525, 0.7201, 0.7658], ["O", 0.2407, 0.5561, 0.3901], ["O", 0.4714, 0.2591, 0.4267], ["O", 0.1212, 0.5239, 0.5332], ["O", 0.272, 0.6387, 0.622], ["O", 0.5524, 0.7909, 0.7496], ["O", 0.8513, 0.7684, 0.7008], ["O", 0.3781, 0.0397, 0.4986], ["O", 0.5517, 0.238, 0.6109], ["O", 0.9598, 0.0666, 0.3833], ["Nb", 0.361, 0.0905, 0.3791], ["Nb", 0.0617, 0.4904, 0.3492], ["O", 0.9697, 0.2997, 0.3609], ["O", 0.7322, 0.5901, 0.8025], ["H", 0.6814, 0.7826, 0.2075], ["H", 0.7639, 0.4039, 0.2789], ["H", 0.8719, 0.636, 0.2206], ["H", 0.4949, 0.8031, 0.2177], ["H", 0.7048, 0.6248, 0.8308], ["H", 0.0063, 0.6036, 0.9328], ["H", 0.6555, 0.1395, 0.8914], ["H", 0.7549, 0.5198, 0.8148]]}, "structure_after_r2scan": {"lattice_angstrom": [[11.0, 0.0, 0.0], [-5.5, 9.526, 0.0], [0.0, 0.0, 26.783]], "sites_fractional": [["Mo", 0.1536, 0.6958, 0.0609], ["S", 0.8195, 0.3625, 0.0029], ["S", 0.8192, 0.3623, 0.1197], ["Mo", 0.3192, 0.0291, 0.061], ["S", 0.9859, 0.696, 0.0034], ["S", 0.9868, 0.6959, 0.1193], ["Mo", 0.1528, 0.1959, 0.0611], ["S", 0.8196, 0.8626, 0.0028], ["S", 0.8195, 0.8631, 0.1196], ["Mo", 0.3199, 0.529, 0.0613], ["S", 0.9865, 0.1965, 0.0027], ["S", 0.9859, 0.1956, 0.1195], ["Mo", 0.4859, 0.8628, 0.0607], ["S", 0.1542, 0.5284, 0.0033], ["S", 0.1534, 0.5295, 0.1197], ["Mo", 0.4859, 0.3624, 0.0612], ["S", 0.1528, 0.0295, 0.0028], ["S", 0.1531, 0.0295, 0.1197], ["Mo", 0.653, 0.696, 0.0612], ["S", 0.3195, 0.3624, 0.0028], ["S", 0.3193, 0.3622, 0.1196], ["Mo", 0.8196, 0.0295, 0.0608], ["S", 0.4863, 0.6955, 0.0027], ["S", 0.4861, 0.6964, 0.119], ["Mo", 0.6529, 0.1961, 0.061], ["S", 0.3193, 0.8627, 0.0024], ["S", 0.3193, 0.8627, 0.119], ["Mo", 0.8188, 0.5286, 0.0614], ["S", 0.486, 0.196, 0.0028], ["S", 0.4864, 0.196, 0.1196], ["Mo", 0.9863, 0.8633, 0.0613], ["S", 0.6526, 0.529, 0.0029], ["S", 0.6518, 0.5286, 0.1195], ["Mo", 0.9863, 0.3627, 0.0613], ["S", 0.6531, 0.0298, 0.0025], ["S", 0.6529, 0.0292, 0.119], ["Nb", 0.6784, 0.9518, 0.5882], ["Nb", 0.5514, 0.5788, 0.5758], ["O", 0.5988, 0.7138, 0.2308], ["Nb", 0.5185, 0.0852, 0.8099], ["O", 0.676, 0.3861, 0.2613], ["Nb", 0.5819, 0.3951, 0.4641], ["O", 0.626, 0.2067, 0.7555], ["O", 0.8075, 0.6657, 0.223], ["O", 0.5303, 0.5226, 0.4449], ["Nb", 0.9757, 0.9124, 0.4246], ["Nb", 0.4742, 0.2308, 0.2632], ["O", 0.0786, 0.3535, 0.4539], ["O", 0.573, 0.7645, 0.6043], ["O", 0.8352, 0.0546, 0.7197], ["O", 0.3572, 0.4632, 0.5818], ["Nb", 0.9928, 0.0477, 0.5515], ["Nb", 0.7336, 0.9276, 0.7674], ["Nb", 0.2016, 0.8997, 0.5125], ["O", 0.0912, 0.2432, 0.5561], ["O", 0.8905, 0.0569, 0.6155], ["O", 0.6906, 0.0248, 0.8108], ["O", 0.7227, 0.5865, 0.3302], ["Nb", 0.9491, 0.1849, 0.4287], ["Nb", 0.7123, 0.3326, 0.5696], ["O", 0.1902, 0.5305, 0.2978], ["Nb", 0.2389, 0.1196, 0.7514], ["Nb", 0.2341, 0.7675, 0.6382], ["O", 0.3149, 0.942, 0.33], ["O", 0.0264, 0.5603, 0.907], ["O", 0.5683, 0.1242, 0.8781], ["Nb", 0.58, 0.7206, 0.4501], ["O", 0.5016, 0.049, 0.41], ["O", 0.5575, 0.88, 0.4678], ["O", 0.3734, 0.1209, 0.8056], ["O", 0.0776, 0.3904, 0.8246], ["O", 0.97, 0.7778, 0.3768], ["Nb", 0.1512, 0.3384, 0.7697], ["O", 0.212, 0.8197, 0.5721], ["O", 0.7493, 0.4781, 0.4258], ["O", 0.9077, 0.8222, 0.5885], ["Nb", 0.8285, 0.3739, 0.7442], ["O", 0.7723, 0.1416, 0.4509], ["Nb", 0.8568, 0.5852, 0.37], ["O", 0.8179, 0.256, 0.5871], ["Nb", 0.925, 0.7541, 0.7596], ["Nb", 0.1694, 0.4349, 0.582], ["O", 0.305, 0.5088, 0.7558], ["O", 0.0501, 0.7201, 0.6552], ["O", 0.5869, 0.4409, 0.5374], ["O", 0.792, 0.9538, 0.5349], ["O", 0.8434, 0.8499, 0.7944], ["Hf", 0.5403, 0.1349, 0.6733], ["O", 0.1938, 0.0088, 0.4135], ["O", 0.441, 0.7992, 0.3052], ["Nb", 0.4323, 0.9463, 0.2693], ["Nb", 0.0463, 0.5491, 0.8389], ["O", 0.1963, 0.7463, 0.473], ["O", 0.8525, 0.4115, 0.8154], ["O", 0.8418, 0.5237, 0.5878], ["O", 0.1042, 0.9255, 0.7512], ["O", 0.7601, 0.2973, 0.6787], ["Hf", 0.6277, 0.5605, 0.2607], ["Nb", 0.8679, 0.6814, 0.6289], ["O", 0.7732, 0.8066, 0.4331], ["Nb", 0.183, 0.5715, 0.4615], ["O", 0.6153, 0.6872, 0.5198], ["O", 0.2446, 0.6571, 0.8222], ["O", 0.5102, 0.7094, 0.3861], ["O", 0.246, 0.7058, 0.7129], ["O", 0.4734, 0.871, 0.2124], ["O", 0.6573, 0.2682, 0.5019], ["O", 0.996, 0.0724, 0.4764], ["O", 0.9737, 0.3319, 0.7335], ["O", 0.4565, 0.5282, 0.3065], ["O", 0.4087, 0.2215, 0.3277], ["O", 0.4202, 0.907, 0.7839], ["O", 0.4628, 0.3715, 0.231], ["O", 0.0189, 0.6872, 0.8086], ["O", 0.0161, 0.8416, 0.4832], ["O", 0.0642, 0.3606, 0.6389], ["O", 0.2208, 0.2398, 0.8049], ["O", 0.5807, 0.015, 0.5493], ["O", 0.9131, 0.4992, 0.3188], ["Hf", 0.8789, 0.1989, 0.6604], ["O", 0.8761, 0.5544, 0.7304], ["O", 0.1515, 0.0263, 0.5502], ["O", 0.3525, 0.0503, 0.2356], ["O", 0.3854, 0.9406, 0.6574], ["O", 0.5804, 0.1188, 0.2819], ["Nb", 0.3781, 0.6227, 0.3324], ["O", 0.1442, 0.2032, 0.7179], ["O", 0.0189, 0.5534, 0.4053], ["Nb", 0.5748, 0.0527, 0.4762], ["O", 0.6616, 0.5817, 0.6302], ["O", 0.381, 0.1614, 0.7072], ["O", 0.3593, 0.6171, 0.4751], ["O", 0.6611, 0.046, 0.65], ["Nb", 0.3536, 0.7108, 0.7629], ["O", 0.2354, 0.548, 0.3882], ["O", 0.4488, 0.2483, 0.4301], ["O", 0.1078, 0.5038, 0.5307], ["O", 0.2602, 0.6246, 0.6171], ["O", 0.5533, 0.7786, 0.7495], ["O", 0.8544, 0.7596, 0.6982], ["O", 0.3851, 0.0264, 0.4964], ["O", 0.5573, 0.2385, 0.6121], ["O", 0.9757, 0.0566, 0.3856], ["Nb", 0.36, 0.0756, 0.3802], ["Nb", 0.0534, 0.4648, 0.3487], ["O", 0.9615, 0.2758, 0.362], ["O", 0.7357, 0.5824, 0.8033], ["H", 0.683, 0.7749, 0.2122], ["H", 0.7547, 0.3892, 0.279], ["H", 0.8789, 0.6399, 0.222], ["H", 0.5061, 0.8023, 0.2174], ["H", 0.7091, 0.6196, 0.8311], ["H", 0.0127, 0.6204, 0.9304], ["H", 0.6386, 0.1098, 0.8942], ["H", 0.7622, 0.5153, 0.8164]]}, "definitions": "The barrier for holes is the channel's valence edge less the insulator's, and that for electrons is the insulator's conduction edge less the channel's. By our own rule, the glass's valence edge passes over one filled level for every 20 anions, which in oxides usually puts it 0.2 to 0.7 eV under the highest, and with nitrogen can put it further. Its conduction edge passes over up to as many empty levels that are spread over fewer than ten atoms.", "run_times": ["r²SCAN and HSE06 on the channel in our DFT code, 2 runs (3 to 12 atoms): 8 to 30 s each on 16 vCPUs (AMD EPYC, Intel Xeon).", "melt, quench and vibrations of the glass with PET-MAD, 6 runs (100 atoms): 1,700 to 2,120 s each on 4 vCPUs (AMD EPYC).", "r²SCAN relaxation of the glass in our DFT code, 6 runs (100 atoms): 446 to 1,122 s each on 16 vCPUs (AMD EPYC, Intel Xeon).", "levels of the glass in our DFT code, once with HSE06 and twice with dielectric-dependent PBE0, 6 runs (100 atoms): 338 to 763 s each on 16 vCPUs (AMD EPYC, Intel Xeon).", "melt and quench of the film with PET-MAD, 16 runs (119 atoms): 1,902 to 2,332 s each on 4 vCPUs (AMD EPYC).", "relaxation of the sheet on the film with PET-MAD and D3, 16 runs (155 atoms): 272 to 881 s each on 4 vCPUs (AMD EPYC, Intel Xeon).", "r²SCAN+rVV10 relaxation of the stack in our DFT code, 16 runs (155 atoms): 71 to 237 s each on 16 vCPUs (AMD EPYC, Intel Xeon)."]}